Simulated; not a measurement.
{"material": "amorphous Ti₅₀Nb₃₀Ge₂₀ oxide", "family": "optical oxide films and glasses", "design": {"base": "Ti", "second": "Nb", "second_percent": 30, "third": "Ge", "third_percent": 20, "fourth": null, "fourth_percent": 0}, "nominal_atomic_percent": {"Ge": 6.35, "Nb": 9.52, "O": 68.25, "Ti": 15.87}, "method": "One cell of this glass, which learned potentials quenched from the melt and DFT then relaxed. One cell's values scatter about the glass's. Springs kept the hot anions from pairing. So fast a quench leaves more disorder than a real glass has, and the composition may really crystallise or unmix. VASP then calculated the cells in r²SCAN+rVV10 at one k-point, without spin. A cell counts as relaxed if no force is over 0.15 eV/Å. A learned potential proposes how the ions follow a strain or a field, and directions in which it slides are pinned. That can leave one cell's modulus a fifth too high. The moduli are Voigt's averages, an upper bound. Neighbours are counted within 1.32 times the cation's usual distance to its three nearest anions, and their means are over the cations. The mean bond length averages each kind of bond's median. The formation energy is from the elements' crystals and molecules, whose runs had their own cutoff and k-meshes, with no correction. The electrons' responses are plain r²SCAN's. The spectrum is of independent electrons on a finer mesh, with the empty bands raised by HSE06's shift. Tauc's line is fitted where α is 30,000 to 200,000 per cm, and no gap is given where it ends well below the cells' lowest transitions. The index is at 633 nm, from ε∞ in a finite field, with that spectrum's dispersion.", "check_against_measurements": {"summary": "Against measurements on dense films and bulk glasses of oxides and oxynitrides, this method's mean error, and its root-mean-square error in a change, were: density 1% low and 5% (45 cases); Young's modulus 18% low and 21% (29 cases); index 1% high and 3% (34 cases); dielectric constant κ 3% low and 37% (76 cases); Tauc gap 13% low and 23% (31 cases, and 1 with no value). Over amorphous materials of all sorts, they were 1% high and 2% for 50 bond lengths, and 1% high and 13% for 53 coordination numbers. No formation energy or thermal conductivity was compared.", "properties": {"density": {"bar": "met", "least_change_taken_as_resolved": "12%"}, "Young's modulus": {"bar": "missed, with an error in a change of 21% (23% among films), against a bar of 11% and 64% for predicting no change", "least_change_taken_as_resolved": "26%"}, "refractive index": {"bar": "missed, with an error in a change of 4.1% among films, against a bar of 3.5% and 19% for predicting no change", "least_change_taken_as_resolved": "7%"}, "dielectric constant κ": {"bar": "missed, with an error in a change of 37% (45% among films), against a bar of 15% and 90% for predicting no change", "least_change_taken_as_resolved": "57%"}, "Tauc gap": {"bar": "missed, with an error in a change of 23%, against a bar of 9% and 39% for predicting no change", "least_change_taken_as_resolved": "26%"}, "mean bond length": {"bar": "missed, with an error in a change of 2.7% among films, against a bar of 2% and 22% for predicting no change", "least_change_taken_as_resolved": "4%"}, "mean coordination number": {"bar": "missed, with an error in a change of 13% (15% among films), against a bar of 10% and 69% for predicting no change", "least_change_taken_as_resolved": "17%"}}}, "atoms_in_the_cell": {"Ge": 6, "Nb": 10, "O": 69, "Ti": 16}, "density_g_per_cm3": 3.974, "youngs_modulus_gpa": 86.835, "mean_coordination": 5.25, "mean_bond_length_angstrom": 1.897, "formation_energy_ev_per_atom": -2.836, "bulk_modulus_gpa": 61.212, "shear_modulus_gpa": 34.361, "failures": [], "structure_from_the_learned_potential": {"cubic_cell_side_angstrom": 11.048, "positions_angstrom": {"Ge": [[8.468, 4.348, 1.613], [9.944, 7.072, 8.331], [3.745, 0.093, 3.998], [7.946, 1.022, 9.559], [2.046, 3.595, 2.289], [2.582, 2.974, 10.318]], "Nb": [[8.115, 9.51, 7.139], [6.125, 8.819, 1.654], [4.419, 10.447, 7.252], [7.913, 3.61, 4.713], [8.012, 9.392, 3.965], [4.839, 0.602, 10.627], [1.277, 1.329, 6.239], [10.022, 10.764, 0.663], [7.411, 6.027, 10.392], [0.985, 0.043, 8.895]], "O": [[10.628, 6.635, 2.651], [1.443, 2.963, 6.976], [2.25, 6.321, 0.501], [5.796, 10.186, 0.334], [10.725, 4.201, 8.512], [7.787, 2.04, 3.718], [0.902, 5.165, 5.961], [9.036, 5.928, 7.264], [2.12, 10.96, 3.294], [4.222, 2.531, 10.746], [8.845, 4.503, 3.296], [3.808, 9.872, 5.286], [6.261, 1.351, 9.57], [8.888, 7.1, 9.747], [1.939, 5.189, 3.069], [9.782, 8.604, 7.515], [7.441, 7.672, 0.938], [3.779, 4.186, 5.22], [6.159, 3.352, 5.59], [9.473, 9.107, 0.366], [4.184, 8.476, 7.412], [6.085, 1.882, 1.375], [4.594, 1.339, 6.928], [2.228, 8.186, 2.652], [7.246, 10.502, 2.531], [7.16, 7.969, 7.857], [6.188, 10.239, 6.952], [8.759, 2.715, 1.212], [4.324, 4.843, 0.69], [9.7, 0.548, 2.418], [8.514, 10.465, 5.484], [8.991, 3.379, 6.189], [0.741, 10.628, 1.433], [3.631, 2.925, 2.489], [0.244, 7.52, 0.502], [7.895, 8.086, 5.514], [2.079, 7.547, 5.094], [5.633, 6.489, 9.808], [1.58, 3.522, 0.597], [0.056, 0.815, 4.873], [2.016, 1.443, 9.654], [5.805, 4.33, 3.199], [2.479, 4.227, 9.119], [10.633, 0.499, 10.148], [5.631, 6.016, 6.78], [8.245, 0.532, 0.184], [6.892, 4.717, 0.809], [9.301, 8.658, 2.948], [9.165, 5.666, 0.689], [8.306, 10.667, 8.597], [4.18, 10.679, 9.156], [7.735, 4.756, 9.136], [0.819, 2.54, 2.945], [2.967, 5.901, 7.116], [8.788, 2.337, 8.848], [4.208, 9.759, 2.796], [3.429, 0.338, 0.867], [0.562, 6.612, 8.671], [4.309, 6.646, 4.347], [3.197, 7.035, 9.455], [6.428, 8.379, 3.494], [7.27, 5.527, 5.008], [4.744, 7.609, 1.293], [2.808, 1.494, 5.058], [5.114, 1.164, 4.156], [2.285, 11.046, 7.279], [0.942, 9.246, 9.19], [2.552, 8.958, 0.078], [10.955, 0.662, 7.545]], "Ti": [[4.559, 2.359, 5.473], [7.409, 6.671, 6.553], [9.07, 3.891, 8.011], [4.054, 6.458, 0.058], [5.376, 5.16, 4.816], [5.156, 3.526, 1.645], [2.574, 9.964, 1.561], [1.564, 7.741, 10.156], [1.298, 4.771, 7.819], [4.353, 6.834, 7.96], [1.277, 6.724, 2.055], [7.72, 1.34, 1.998], [0.419, 0.817, 3.11], [9.614, 7.435, 1.35], [3.421, 8.242, 4.166], [2.413, 5.711, 5.3]]}}, "structure_relaxed_by_dft": {"cubic_cell_side_angstrom": 11.057, "positions_angstrom": {"Ge": [[8.445, 4.344, 1.61], [9.954, 7.081, 8.338], [3.742, 0.102, 4.005], [7.959, 1.035, 9.579], [2.045, 3.598, 2.29], [2.599, 2.987, 10.328]], "Nb": [[8.113, 9.522, 7.155], [6.123, 8.828, 1.66], [4.414, 10.44, 7.276], [7.918, 3.614, 4.729], [8.038, 9.397, 3.976], [4.853, 0.615, 10.656], [1.281, 1.329, 6.251], [10.038, 10.772, 0.657], [7.418, 6.032, 10.386], [1.002, 0.043, 8.915]], "O": [[10.63, 6.64, 2.646], [1.462, 2.965, 6.999], [2.252, 6.338, 0.488], [5.799, 10.206, 0.346], [10.74, 4.226, 8.523], [7.78, 2.049, 3.721], [0.901, 5.17, 5.972], [9.054, 5.943, 7.258], [2.115, 10.955, 3.3], [4.246, 2.558, 10.783], [8.823, 4.516, 3.297], [3.819, 9.882, 5.292], [6.27, 1.368, 9.584], [8.913, 7.106, 9.772], [1.931, 5.2, 3.06], [9.783, 8.625, 7.534], [7.43, 7.678, 0.927], [3.78, 4.203, 5.205], [6.165, 3.355, 5.593], [9.487, 9.112, 0.36], [4.178, 8.472, 7.419], [6.081, 1.862, 1.374], [4.614, 1.321, 6.917], [2.233, 8.195, 2.656], [7.263, 10.505, 2.536], [7.172, 7.954, 7.879], [6.191, 10.222, 6.977], [8.756, 2.704, 1.231], [4.31, 4.862, 0.721], [9.707, 0.538, 2.42], [8.514, 10.478, 5.49], [9.001, 3.384, 6.208], [0.744, 10.633, 1.432], [3.631, 2.92, 2.505], [0.24, 7.51, 0.498], [7.898, 8.091, 5.519], [2.089, 7.549, 5.105], [5.629, 6.475, 9.807], [1.585, 3.54, 0.594], [0.059, 0.809, 4.881], [2.041, 1.447, 9.672], [5.805, 4.325, 3.187], [2.512, 4.243, 9.128], [10.644, 0.502, 10.147], [5.619, 6.026, 6.767], [8.252, 0.519, 0.191], [6.88, 4.703, 0.784], [9.324, 8.68, 2.945], [9.15, 5.662, 0.68], [8.311, 10.692, 8.599], [4.195, 10.69, 9.172], [7.733, 4.771, 9.116], [0.82, 2.527, 2.941], [2.97, 5.896, 7.123], [8.82, 2.353, 8.886], [4.212, 9.778, 2.792], [3.427, 0.354, 0.864], [0.571, 6.625, 8.676], [4.329, 6.672, 4.321], [3.201, 7.049, 9.458], [6.443, 8.391, 3.495], [7.263, 5.516, 5.015], [4.731, 7.634, 1.28], [2.813, 1.488, 5.068], [5.12, 1.177, 4.15], [2.303, 0.004, 7.294], [0.938, 9.251, 9.206], [2.544, 8.967, 0.083], [10.982, 0.666, 7.559]], "Ti": [[4.575, 2.361, 5.477], [7.409, 6.677, 6.561], [9.086, 3.898, 8.023], [4.061, 6.467, 0.053], [5.374, 5.17, 4.784], [5.145, 3.512, 1.623], [2.578, 9.977, 1.558], [1.564, 7.739, 10.151], [1.31, 4.768, 7.824], [4.365, 6.826, 7.97], [1.272, 6.742, 2.045], [7.713, 1.325, 2.015], [0.411, 0.805, 3.121], [9.619, 7.439, 1.329], [3.422, 8.258, 4.175], [2.414, 5.712, 5.308]]}}, "run_times": ["melt and quench on the learned potential PET-MAD-S 1.6 (with VASP's single points, to correct its pressure), 6 runs (97 to 104 atoms): 7,433 to 8,000 s each on 4 vCPUs (AMD EPYC).", "r²SCAN+rVV10 relaxation in VASP, 6 runs (97 to 104 atoms): 810 to 5,055 s each on 16 vCPUs (AMD EPYC).", "r²SCAN response to a field in VASP, 4 runs (97 to 104 atoms): 2,277 to 3,550 s each on 16 vCPUs (AMD EPYC).", "r²SCAN+rVV10 force constants in VASP, 4 runs (97 to 104 atoms): 1,702 to 2,609 s each on 16 vCPUs (AMD EPYC).", "r²SCAN+rVV10 elastic constants in VASP, 5 runs (97 to 104 atoms): 2,435 to 4,894 s each on 16 vCPUs (AMD EPYC, Intel Xeon).", "HSE06 levels in VASP, 4 runs (97 to 104 atoms): 321 to 539 s each on 16 vCPUs (AMD EPYC).", "r²SCAN optical spectrum in VASP, 4 runs (97 to 104 atoms): 926 to 1,414 s each on 16 vCPUs (AMD EPYC).", "r²SCAN+rVV10 elastic constants in VASP, with no result: 2,115 s on 16 vCPUs (AMD EPYC)."]}